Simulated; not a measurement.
{"film": "amorphous In–Ge oxide (In:Ge = 5:1)", "defect": "a proton", "series": "Protons in whole cells of amorphous oxides, from film to film", "method": "Plane-wave PAW DFT in our DFT code, at the one k-point (¼, ¼, ¼) and at the film's own fixed lattice. r²SCAN found the structures, with the middle of a smooth cutoff at 330 eV in the searches and then at 540 eV. HSE06, DD-PBE0 and HISS are single points at those structures, at 510 eV. DD-PBE0 has 1/ε∞ = 0.26 of exact exchange, by the film's calculated ε∞, and HISS is a double range-separated hybrid. An even number of electrons was relaxed without spin, and then tested for a lower magnetic state in r²SCAN, but not in the hybrids. \"HSE06, relaxed\" has each structure converged again in HSE06. The search alone was at the k-point (½, ½, ½). A site is named by the metals about its O in the perfect film. The proton was relaxed from three starts on every O, and from more on the lower ones, with no anneal of the film. The hydride was relaxed in holes throughout the cell, and again about the lowest. A minimum or a hop wasn't kept if its atoms that move over 0.5 Å are 20 or more, and form a chain across the cell, and so join their own images. A glass can relax for good when it's disturbed. So at low or limiting minima the defect was undone and the film relaxed, and any gain of over 0.05 eV was added back there, and at each minimum that is nearer to that film than to the first. That test can miss a gain, so a low site may still owe some of its depth to one. It can also find a gain that a form hadn't taken, which puts that form too high. At −1, H was also searched throughout the cell as a hydroxyl beside two electrons that metals trap, mostly by drawing two metals together as the O between them made way, or by making room for a lone pair on any Sn, Sb or Ge. That search was at (¼, ¼, ¼), and passed over any form whose undoing left the glass itself lower. Each such form has its own correction for images. It had no hops, so how fast it arises is unknown. Hops between those minima were then tried in rounds, the likeliest to carry the flow first, by nudged elastic bands or from guessed saddles, and each saddle was converged and relaxed down both sides. It gets the lesser of their gains, and lies no lower than either. A converged elastic band also joins its own ends, at its top, and a low one that failed to was run longer, with twice the images. A band can step over a narrow saddle or a gain, or pass through a minimum or a hop that spans the cell, and so may join its ends too low. The search paired only minima whose O lie within 3.5 Å in the perfect film, and tried at most two hops between two O. But the film can shift two O together, so a last stage also allowed pairs whose O lie further apart, and any hop that was guessed to be low. It tried those that were likely to lower the way across, in up to six rounds. The long-range barrier is the top of the lowest way that was found from a site to its own periodic image, over the cell's lowest site, without the zero-point energy. The diffusivity D is that of one defect in equilibrium on the whole periodic network, as the mean of three axes. The search aims at the lowest way in any direction, so D is often that of one channel, which repeats from cell to cell. Rates are from harmonic transition-state theory with quantum modes and no thermal expansion, times Skodje and Truhlar's tunnelling factor for a parabolic barrier. A prefactor is one saddle's rate divided by exp(−barrier/kT), so it includes the zero-point energy, which the barrier leaves out. Every method's rate has r²SCAN's prefactor, in which any other mode within 15 cm⁻¹ of zero counts as 15. The modes are the whole cell's, at the search's settings. A site's share of the time includes its vibrations' free energy, and a rate from the lowest site counts only for that site's share. Only the sites and saddles that matter most were converged at 540 eV, and have their own hybrids and modes. The rest keep the search's energies, moved as those moved on average, though a hybrid can reorder them by a few tenths of an eV. A step's free energy is never taken as lower than that of either end. Where unconverged minima more than halved D in that way, the weightiest were converged too. A missed hop would make D too low, and a missed deeper site too high. A real film also has rarer and deeper sites than one cell, and other defects that trap, so fewer defects should move more slowly there. A formation energy has the Fermi level at the same method's conduction edge, with the atoms at rest, counts O from ½O₂ and H from ½H₂, and has Kumagai and Oba's correction for a charge's images, as the mean over the cell's converged structures at that charge. The level is the Fermi level at which the lowest forms that were found at the two charges tie, wherever they lie in the cell. It's counted from that edge, so one in the gap is negative. D at the edge is for the Fermi level at the conduction edge, if the proton freely becomes the cell's lowest hydride or, where that was searched, its lowest hydroxyl beside two trapped electrons, which are assumed not to move. It counts H's own three modes in each. A hydride can in fact hop, which may raise it by several decades where the (+1/−1) level is in the gap, while a lower form at −1 would lower it. A metal counts as bonded to O and to H within 2.65 and 2.45 Å for In and 2.35 and 2.1 Å for Ge. A bond to O is broken or made if it passes that by 0.15 Å on both sides.", "film's_making": "The film is modelled by 6 cubic and periodic cells of 155 atoms, with no surface and no hydrogen of their own. They're fully oxidised (In at +3, Ge at +4), so no cation dopes them, and they have no carriers. A learned potential cooled each from a melt, at 30 K/ps from 1,900 to 700 K, at no pressure. Its cations began mixed at random, and cells so small can't show whether they would separate. 1 more of this film's cells was dropped for beginning to crystallise. r²SCAN relaxed the cells to zero pressure, though a cube keeps a shear stress, mostly of 1 to 2 GPa, and aged them: it put a vacancy (neutral, and +2) or a proton at each O, or a hydride beside each metal atom, relaxed, undid that and relaxed again, and kept forms that were over 0.04 eV lower with no O–O or metal–metal bond. A wider search can still find lower ones. A sputtered or ALD film isn't made so, and its structure may differ.", "known_errors": "The following tests are of the same methods in amorphous In–Ga–Zn oxides, and not in this film. In six cells of different compositions, r²SCAN's search went on with more starts at every O and about 70% more hops, but within its limits on which minima it pairs. That moved the barrier by at most 0.04 eV (3%), and D at 300 °C by at most 0.4 of a decade. An anneal by a learned potential, of 32 ps at up to 900 K, then led to a deeper site in two, by 0.12 and 0.18 eV (9 and 15% of the barrier, and about a decade in D), or in all six, by up to 0.5, if changes that span the cell count. In 14 cells the lowest site and the two weightiest saddles were converged again in a cell eight times as large, in r²SCAN at the lower cutoff and with no new search. The heights of 27 saddles moved by 0.12 eV (root mean square; 9% of the mean barrier), and by up to 0.3, while 1 didn't converge. None of those cells was of lowered density. Some of a site's depth in a hybrid may be a gain of the film's that r²SCAN lacks. The remaining tests were of single hops in such films. At the full cutoff and with opposite finite differences, 12 hops' r²SCAN prefactors moved by 0.08 of a decade (root mean square; 20%), but the harmonic approximation itself wasn't tested. At the same structures, 31 r²SCAN barriers differed in VASP by 0.05 eV (root mean square; 6%). Against the RPA at the same structures, 36 barriers of defects with H were on average 12% lower in r²SCAN, and 7 to 8% in HSE06 and DD-PBE0, while HISS's scattered by 12%. For 24 of bare vacancies, the root mean square difference was 5% in HSE06 and DD-PBE0, 10% in r²SCAN and 14% in HISS.", "lab_check": "Nothing that this method gives for defects in this film has been checked against measurements. Against six measured amorphous oxides with Sn or Mg, HSE06's gaps were on average 31% too narrow, and HISS's and DD-PBE0's 12 and 15% off (root mean squares). What follows is of the same method in oxides of In, Ga and Zn alone. For H⁺ in crystalline In₂O₃, HSE06's diffusivity at 450 °C was 6 times the measured one, within our bar of 30 times, but its activation energy was 44% (0.21 eV) too high, which misses our bar of 25%. In amorphous InGaZnO₄, HSE06's diffusivity (a geometric mean of eight cells) was off from four measured ones by a factor of 12 (from the logarithms' root mean square), within the bar of 30, being about 12 times too low at 100 °C and 19 times too high at 400. Its activation energy was 54% (0.44 eV) over the slope through those four, which misses the bar of 25%, and the other methods' were 46 to 68% over. The search was widened after the first comparison, in which HSE06 had a factor of 14 and 61%. The four are from one study, by way of a later paper's figure, of films rich in H whose ratio we took to be 1:1:1, and don't lie on one line: deuterium's slope up to 200 °C is 0.89 eV, and H's from 300 °C is 1.29. In crystalline ZnO, where we set no bar as measured slopes disagree, HSE06's diffusivity at 300 °C was about 85 times two measured ones, which traps may lower. Models of films' anneals and transistors' drift that were built on like calculations have missed their tests against measurements.", "cell": {"name": "cell 2", "atoms": "In50 Ge10 O95", "side_Å": 12.72, "film's_density_g/cm³": 6.45, "defects_per_cm³": "5e+20"}, "search": "426 relaxations and 425 tried hops (20 of them in the last stage) gave 353 minima and 318 saddles that were kept. Of those, 5 sites and 15 tops were converged at 540 eV and kept, which in r²SCAN at 300 °C have 100% of the defect's time and 86% of the resistance. The main ones are given.", "lowest_sites": [{"site": "O 154 (In2Ge)", "hydrogen": [{"nearest_O_Å": 0.975, "next_O_Å": 2.04, "between_those_O_Å": 2.98, "nearest_O's_metals": "In at 2.19 Å (5 O), In at 2.20 Å (6 O), In at 2.50 Å (6 O)", "Bader_charge_e": 0.6}], "film's_change": {"furthest_move": "O by 2.07 Å", "move_over_0.5_Å": "13 O, 1 Ge and 4 In", "bonds_broken": "13 In–O and 1 Ge–O", "bonds_made": "9 In–O and 2 Ge–O"}, "over_the_lowest_eV": {"r²SCAN": 0.0, "HSE06": 0.0, "DD-PBE0": 0.0, "HISS": 0.0, "HSE06, relaxed": 0.0}, "share_of_the_defect's_time_in_r²SCAN": {"100 °C": "89%", "400 °C": "54%"}, "notes": ["Here or in a minimum beside it the film itself has relaxed for good, for which 0.38 eV, from the search, was added to every method's energy."]}, {"site": "O 154 (In2Ge)", "hydrogen": [{"nearest_O_Å": 0.975, "next_O_Å": 2.02, "between_those_O_Å": 2.96, "nearest_O's_metals": "In at 2.18 Å (5 O), In at 2.19 Å (6 O), In at 2.49 Å (6 O)", "Bader_charge_e": 0.6}], "film's_change": {"furthest_move": "O by 2.07 Å", "move_over_0.5_Å": "11 O, 1 Ge and 4 In", "bonds_broken": "10 In–O and 1 Ge–O", "bonds_made": "9 In–O and 2 Ge–O"}, "over_the_lowest_eV": {"r²SCAN": 0.09, "HSE06": 0.05, "DD-PBE0": 0.05, "HISS": 0.02, "HSE06, relaxed": 0.04}, "share_of_the_defect's_time_in_r²SCAN": {"100 °C": "5%", "400 °C": "11%"}, "notes": ["Here or in a minimum beside it the film itself has relaxed for good, for which 0.38 eV, from the search, was added to every method's energy."]}, {"site": "O 91 (In3)", "hydrogen": [{"nearest_O_Å": 0.972, "next_O_Å": 2.01, "between_those_O_Å": 2.64, "nearest_O's_metals": "In at 2.13 Å (5 O), In at 2.33 Å (6 O), In at 2.51 Å (6 O)", "Bader_charge_e": 0.61}], "film's_change": {"furthest_move": "O by 1.70 Å", "move_over_0.5_Å": "3 O", "bonds_broken": "2 In–O", "bonds_made": "1 In–O"}, "over_the_lowest_eV": {"r²SCAN": 0.17, "HSE06": 0.18, "DD-PBE0": 0.17, "HISS": 0.15}, "share_of_the_defect's_time_in_r²SCAN": {"100 °C": "4%", "400 °C": "30%"}, "notes": ["Converging it again in HSE06 moved an atom by 0.7 Å, to another structure, so that has no value."]}], "lowest_way_across_in_r²SCAN": {"steps": 19, "sites": "O 117 (In3), O 66 (In3), O 116 (Ge2), O 95 (In3), O 76 (In3), O 143 (In3), O 154 (In2Ge), O 117 (In3)"}, "limiting_steps": [{"step": "the proton turns on its O", "top": "a saddle", "sites": ["In3"], "H_moves_Å": 2.36, "film's_change": {"furthest_move": "O by 0.41 Å"}, "hydrogen": [{"nearest_O_Å": 0.965, "next_O_Å": 2.48, "between_those_O_Å": 2.9, "nearest_O's_metals": "In at 2.18 Å (6 O), In at 2.33 Å (6 O), In at 2.58 Å (6 O)", "Bader_charge_e": 0.53}], "atoms_within_3.5_Å_of_the_moving_H_xyz": "H 0.00 0.00 0.00; O -0.66 -0.52 0.47; In -1.79 1.51 0.31; In 1.92 -0.61 -1.41; O 1.82 0.41 1.63; O 0.12 2.37 0.79; O -1.25 1.53 -1.75; In 0.31 -2.33 1.21; O 2.07 -2.12 -0.04; Ge 0.96 1.82 2.24; O 1.77 1.30 -2.12; O 0.63 -2.01 -2.40; In -3.03 -1.52 0.20", "imaginary_wavenumber_cm⁻¹": 487, "over_the_lowest_site_eV": {"r²SCAN": 1.38, "HSE06": 1.36, "DD-PBE0": 1.36, "HISS": 1.35, "HSE06, relaxed": 1.37}, "prefactor_from_r²SCAN's_lowest_site_THz": {"100 °C": 26.0, "200 °C": 26.0, "300 °C": 26.0, "400 °C": 26.0}, "share_of_the_network's_resistance_in_r²SCAN": {"100 °C": "56%", "400 °C": "31%"}}, {"step": "the film rearranges about the defect", "top": "a saddle", "sites": ["In3"], "H_moves_Å": 0.26, "film's_change": {"furthest_move": "In by 1.40 Å", "move_over_0.5_Å": "3 In, 1 Ge and 7 O", "bonds_broken": "4 In–O and 1 Ge–O", "bonds_made": "5 In–O and 1 Ge–O"}, "hydrogen": [{"nearest_O_Å": 1.012, "next_O_Å": 1.59, "between_those_O_Å": 2.6, "nearest_O's_metals": "In at 2.18 Å (6 O), In at 2.27 Å (6 O), In at 2.49 Å (6 O)", "Bader_charge_e": 0.62}], "imaginary_wavenumber_cm⁻¹": 76, "over_the_lowest_site_eV": {"r²SCAN": 1.29, "HSE06": 1.29, "DD-PBE0": 1.3, "HISS": 1.38, "HSE06, relaxed": 1.28}, "prefactor_from_r²SCAN's_lowest_site_THz": {"100 °C": 6.2, "200 °C": 5.7, "300 °C": 5.3, "400 °C": 5.0}, "share_of_the_network's_resistance_in_r²SCAN": {"100 °C": "14%", "400 °C": "22%"}}, {"step": "the proton turns on its O", "top": "a saddle", "sites": ["In3"], "H_moves_Å": 1.06, "film's_change": {"furthest_move": "O by 0.42 Å"}, "hydrogen": [{"nearest_O_Å": 0.971, "next_O_Å": 2.14, "between_those_O_Å": 2.88, "nearest_O's_metals": "In at 2.10 Å (6 O), In at 2.24 Å (6 O), In at 2.45 Å (6 O)", "Bader_charge_e": 0.6}], "imaginary_wavenumber_cm⁻¹": 164, "over_the_lowest_site_eV": {"r²SCAN": 1.42, "HSE06": 1.34, "DD-PBE0": 1.34, "HISS": 1.28}, "prefactor_from_r²SCAN's_lowest_site_THz": {"100 °C": 300.0, "200 °C": 320.0, "300 °C": 330.0, "400 °C": 340.0}, "share_of_the_network's_resistance_in_r²SCAN": {"100 °C": "20%", "400 °C": "5%"}, "sets_the_barrier_in": ["r²SCAN"], "notes": ["Here or in a minimum beside it the film itself has relaxed for good, for which 0.38 eV, from the search, was added to every method's energy."]}, {"step": "the proton turns on its O", "top": "a saddle", "sites": ["In3"], "H_moves_Å": 2.52, "film's_change": {"furthest_move": "O by 0.55 Å", "move_over_0.5_Å": "1 O", "bonds_broken": "1 In–O"}, "hydrogen": [{"nearest_O_Å": 0.966, "next_O_Å": 2.43, "between_those_O_Å": 2.96, "nearest_O's_metals": "In at 2.11 Å (5 O), In at 2.12 Å (6 O)", "Bader_charge_e": 0.57}], "imaginary_wavenumber_cm⁻¹": 308, "over_the_lowest_site_eV": {"r²SCAN": 1.27, "HSE06": 1.42, "DD-PBE0": 1.42, "HSE06, relaxed": 1.34}, "prefactor_from_r²SCAN's_lowest_site_THz": {"100 °C": 2200.0, "200 °C": 2100.0, "300 °C": 2100.0, "400 °C": 2100.0}, "share_of_the_network's_resistance_in_r²SCAN": {"100 °C": "1%", "400 °C": "2%"}, "sets_the_barrier_in": ["HISS"], "notes": ["Here or in a minimum beside it the film itself has relaxed for good, for which 0.03 eV, from the search, was added to every method's energy."]}, {"step": "the proton turns on its O", "top": "a saddle", "sites": ["Ge2"], "H_moves_Å": 2.08, "film's_change": {"furthest_move": "O by 0.54 Å", "move_over_0.5_Å": "2 O", "bonds_broken": "1 In–O", "bonds_made": "1 In–O"}, "hydrogen": [{"nearest_O_Å": 0.963, "next_O_Å": 2.11, "between_those_O_Å": 2.92, "nearest_O's_metals": "Ge at 1.79 Å (5 O)", "Bader_charge_e": 0.57}], "imaginary_wavenumber_cm⁻¹": 278, "over_the_lowest_site_eV": {"r²SCAN": 1.35, "HISS": 1.53}, "prefactor_from_r²SCAN's_lowest_site_THz": {"100 °C": 1100.0, "200 °C": 1000.0, "300 °C": 980.0, "400 °C": 960.0}, "share_of_the_network's_resistance_in_r²SCAN": {"100 °C": "1%", "400 °C": "1%"}, "sets_the_barrier_in": ["HSE06", "DD-PBE0", "HSE06, relaxed"]}], "long-range_barrier_eV": {"r²SCAN": 1.42}, "its_range_across_methods": {"eV": 0.14, "percent_of_their_mean": 10}, "that_barrier_plus_the_lowest_site's_formation_energy_eV": {"r²SCAN": -0.54, "HSE06": -0.42, "DD-PBE0": -0.09, "HISS": -0.05, "HSE06, relaxed": -0.44}, "level_(+1/−1)_between_the_lowest_forms,_with_H⁻_alone_at_−1,_from_the_conduction_edge_eV": {"r²SCAN": 1.6, "HSE06": 1.52, "DD-PBE0": 1.18, "HISS": 1.21, "HSE06, relaxed": 1.48}, "that_level_with_the_lower_of_H⁻_and_a_hydroxyl_beside_two_trapped_electrons_eV": {"r²SCAN": 0.97, "HSE06": 0.85, "DD-PBE0": 0.51, "HISS": 0.53, "HSE06, relaxed": 0.81}, "methods_agree_on_that_one's_sign": true, "diffusivity": {"100 °C": {"log10_of_D_in_cm²/s": {"r²SCAN": -19.7, "HSE06": -19.7, "DD-PBE0": -19.7, "HISS": -20.9, "HSE06, relaxed": -19.7}, "range_in_decades": 1.2, "log10_of_D_at_the_edge": "the same"}, "200 °C": {"log10_of_D_in_cm²/s": {"r²SCAN": -15.9, "HSE06": -15.9, "DD-PBE0": -16.0, "HISS": -16.9, "HSE06, relaxed": -15.9}, "range_in_decades": 1.0, "log10_of_D_at_the_edge": "the same", "proton's_over_deuteron's_in_r²SCAN": 1.3}, "300 °C": {"log10_of_D_in_cm²/s": {"r²SCAN": -13.4, "HSE06": -13.5, "DD-PBE0": -13.6, "HISS": -14.3, "HSE06, relaxed": -13.5}, "range_in_decades": 0.9, "log10_of_D_at_the_edge": "the same", "proton's_over_deuteron's_in_r²SCAN": 1.3}, "400 °C": {"log10_of_D_in_cm²/s": {"r²SCAN": -11.7, "HSE06": -11.8, "DD-PBE0": -11.9, "HISS": -12.5, "HSE06, relaxed": -11.8}, "range_in_decades": 0.8, "log10_of_D_at_the_edge": "the same", "proton's_over_deuteron's_in_r²SCAN": 1.3}}, "Arrhenius_fit_of_D": {"activation_energy_eV": {"r²SCAN": 1.34}, "log10_of_D0_in_cm²/s": {"r²SCAN": -1.7, "HSE06": -2.0, "DD-PBE0": -2.0, "HISS": -2.1, "HSE06, relaxed": -1.9}}, "notes": ["The defect was undone at 62 minima of charge +1, and gains of up to 0.38 eV were added back at 28 of all 353. Without that, r²SCAN's barrier in the search would be 1.77 eV and not 1.42.", "At 1 of the converged sites and tops the run in relaxed HSE06 failed or moved away, so the HSE06 single point stands in, plus the others' mean change on relaxing."], "run_times": ["rough r²SCAN relaxations of a search, in our DFT code, 68 runs (155 atoms): 38 to 520 s each on 4 vCPUs (AMD EPYC, Intel Xeon).", "rough r²SCAN searches for saddles, from guesses or nudged elastic bands, with their descents, in our DFT code, 423 runs (156 atoms): 89 to 4,609 s each on 4 vCPUs (AMD EPYC, Intel Xeon).", "rough r²SCAN nudged elastic bands with twice the images, and their saddles and descents, in our DFT code, 2 runs (156 atoms): 1,287 to 1,585 s each on 8 vCPUs (AMD EPYC).", "r²SCAN relaxation and single point, in our DFT code, 5 runs (156 atoms): 243 to 392 s each on 8 vCPUs (AMD EPYC, Intel Xeon).", "single points in HSE06, DD-PBE0, HISS, with the search for lower states, in our DFT code, 20 runs (156 atoms): 37 to 80 s each on one H100.", "HSE06 relaxation and single point, in our DFT code, 5 runs (156 atoms): 27 to 37 s each on one H100.", "the whole cell's rough r²SCAN force constants, by finite differences, in our DFT code, 20 runs (156 atoms): 107 to 188 s each on one H100.", "r²SCAN saddle search and single point, in our DFT code, 15 runs (156 atoms): 184 to 809 s each on 8 vCPUs (AMD EPYC, Intel Xeon).", "HSE06 saddle search and single point, in our DFT code, 15 runs (156 atoms): 27 to 69 s each on one H100.", "the molecule H₂ in each method, in our DFT code (2 atoms): 46 s on one H200."]}